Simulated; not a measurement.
{"formula": "Ba2CuAu6Ga", "space_group": "R-3m", "property": "Mössbauer parameters", "of": {"nucleus": "197Au"}, "method": {"name": "r²SCAN", "program": "dft", "known_error": "Those of linear gold(I) were 11 to 38% too small, and those of square-planar gold(III) up to 1.9 mm/s off, most of all where the measured one is near zero."}, "notes": ["Spin–orbit coupling is left out, which can move the gradients at and beside Au. In our tests it moved some heavy elements' by next to nothing, and Bi's in Bi₂Se₃ by over half.", "The line was fitted to shifts from −1.47 to +2.45 mm/s, so one outside that range may be further off."], "structure": {"cell": {"a": 6.858, "c": 17.715}, "sites": [["Ba", "6c", 0, 0, 0.2812], ["Cu", "3a", 0, 0, 0], ["Au", "18h", 0.1396, 0.8604, 0.1086], ["Ga", "3b", 0, 0, 0.5]], "relaxed_in": "r²SCAN", "starting_structure": "a calculated one from the Alexandria database"}, "values": {"sites": {"Au": {"isomer_shift_mm_per_s": null, "quadrupole_splitting_mm_per_s": -3.02, "Vzz_1e21_V_per_m2": -28.0, "asymmetry": 0.3, "Vzz_axis": "towards a neighbouring Ga"}}}, "ground_state": {"method": "r²SCAN", "program": "dft", "energy_above_hull_meV_per_atom": 47, "magnetic_order": "none"}, "notes_on_the_results": {"notes": ["The parameters are for atoms at rest. Velocities are for the γ ray of 77.3 keV. The splitting has the sign of eQVzz, for the ground level's tabulated quadrupole moment Q of +547 mb (Stone, IAEA, INDC(NDS)-0833, 2021).", "At Au the isomer shift comes out as +4.41 mm/s.", "By Löwdin's projections in the DFT code, Au's d orbitals hold 9.72 electrons, and dxy + dx²−y² − (dxz + dyz)/2 − dz² is +0.07, with z along the axis of Vzz. These counts move charge from anions to cations, so they compare only between sites with like neighbours, and to about 0.03 electron. A positive imbalance makes Vzz more positive, but uneven p orbitals, which aren't counted, often outweigh it.", "The isomer shift is against a source in Pt, from the density at the nucleus by a straight line that is fitted to the measured shifts of 12 sites. It misses those by nearly a fifth of their range, so the shift isn't given as a value."]}, "run_times": {"this_property": ["r²SCAN single point with electric field gradients (10 atoms, 12×12×12 k-mesh): 2.3 min on 4 vCPUs (Intel Xeon).", "r²SCAN single point with electric field gradients on a coarser k-mesh as a check (10 atoms, 1,024 k-points): 1.8 min on 4 vCPUs (Intel Xeon).", "r²SCAN single point (10 atoms, 7×7×7 k-mesh): 32 s on 4 vCPUs (AMD EPYC).", "Together these used 19 vCPU-minutes."]}}